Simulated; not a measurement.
{"formula": "Nb2Se3", "space_group": "C2/m", "property": "band gap", "method": {"name": "HSE06, without phonons or spin–orbit coupling", "program": "dft", "known_error": "In our tests HSE06 left no gap in two magnets that are measured to have one of about 1 eV or more."}, "notes": ["The calculation keeps the crystal's symmetry, so it could miss a gap that needs orbitals or charges to order, or atoms to pair."], "caution": "The crystal's structure or ground state is in some doubt; see the notes after the results.", "values": {"band_gap_eV": 0.0}, "measured": ["Measured on Nb2Se3 (P21/m): band gap 0 eV (a metal, no gap)."], "structure": {"cell": {"a": 14.25, "b": 3.464, "c": 10.039, "beta": 123.05}, "sites": [["Nb", "4i", 0.1645, 0, 0.3776], ["Nb", "4i", 0.2548, 0, 0.1289], ["Se", "4i", 0.0954, 0, 0.8298], ["Se", "4i", 0.3699, 0, 0.4609], ["Se", "4i", 0.3767, 0, 0.8468]], "relaxed_in": "r²SCAN", "starting_structure": "a calculated one from the Alexandria database"}, "ground_state": {"method": "r²SCAN", "program": "dft", "energy_above_hull_meV_per_atom": 38, "band_gap_eV": 0.0, "magnetic_order": "ferromagnetic", "kind_of_order_is_decided_in_this_method": false}, "notes_on_the_results": {"notes": ["Neither spin has a gap at the Fermi level in HSE06.", "The remaining notes are on the crystal's structure and ground state.", "The magnetic order is undecided, since the lowest states are too close to rank with confidence. DFT often gives a metal weak moments that the real one lacks, so this one's may not be real."]}, "run_times": {"this_property": ["HSE06 single point with band energies, 2 runs (10 atoms, 81 k-points, bands at 10 k-points, spin-polarised): 7.1 to 13 min each on 16 vCPUs (AMD EPYC).", "PBEsol+U single point, 5 runs (10 atoms, 24 k-points, spin-polarised): 10 to 34 s each on 4 vCPUs (AMD EPYC), summing to 1.7 min.", "PBEsol+U search for the lowest filling of the orbitals (10 atoms, 24 k-points, spin-polarised, light settings): 10 min on 4 vCPUs (AMD EPYC).", "Together these used 6.1 vCPU-hours."]}}